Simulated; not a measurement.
{"formula": "LaRhCuAl2", "space_group": "P4/nmm", "property": "plasma frequency and Fermi velocity", "method": {"name": "r²SCAN", "program": "The DFT code and BoltzTraP2 26.3.1", "known_error": "In our tests on 28 metals, its plasma frequencies missed the measured ones by 13% in the median and were mostly too high, most of all in the magnets Fe and FeSn, at 1.7 and 2.6 times the measured."}, "notes": ["BoltzTraP2 interpolated the bands from 276 irreducible k-points. The sums over the Fermi surface are at 300 K, without spin–orbit coupling. The plasma frequency is Drude's, unscreened. All electrons are taken to have one mean free path λ, which isn't calculated. Correlations that make electrons heavier are left out."], "values": {"plasma_frequency_eV": 3.88, "rms_fermi_velocity_1e5_m_per_s": 4.59, "resistivity_times_mean_free_path_1e-16_ohm_m2": 16.6, "lowest_plasma_frequency_eV": 3.38, "highest_plasma_frequency_eV": 4.1, "resistivity_times_mean_free_path_along_best_axis_1e-16_ohm_m2": 14.7, "resistivity_times_mean_free_path_along_worst_axis_1e-16_ohm_m2": 22.6}, "structure": {"origin_choice": 2, "cell": {"a": 4.318, "c": 10.019}, "sites": [["La", "2c", 0.25, 0.25, 0.2446], ["Rh", "2a", 0.75, 0.25, 0], ["Cu", "2c", 0.25, 0.25, 0.63], ["Al", "2b", 0.75, 0.25, 0.5], ["Al", "2c", 0.25, 0.25, 0.8821]], "relaxed_in": "r²SCAN", "starting_structure": "a calculated one from the Open Quantum Materials Database"}, "ground_state": {"method": "r²SCAN", "program": "dft", "energy_above_hull_meV_per_atom": 29, "magnetic_order": "none"}, "notes_on_the_results": {"notes": ["The plasma frequency is 4.10 eV in the ab plane and 3.38 along c, with a root mean square of 3.88. On their own k-mesh, these sums have 0.51 states per eV and atom at the Fermi level.", "The resistivity times λ is 14.7 × 10⁻¹⁶ Ω m² in the ab plane and 22.6 along c, with a harmonic mean of 16.6."]}, "run_times": {"this_property": ["r²SCAN single point with band energies (10 atoms, 256 k-points, bands at 50 k-points): 14 s on 4 vCPUs (AMD EPYC).", "r²SCAN single point with band energies, 4 runs (10 atoms, 256 k-points): from 9 s (bands at 126 k-points) to 15 s (bands at 320 k-points) on 16 vCPUs (AMD EPYC), summing to 48 s.", "BoltzTraP2, band interpolation and Boltzmann transport, 3 runs (10 atoms, 7 bands): from 4 s (50 irreducible k-points) to 5 s (276 irreducible k-points) on 4 vCPUs (Intel Xeon), summing to 13 s.", "Together these used 15 vCPU-minutes."]}}